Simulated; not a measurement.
{"formula": "Sr2Bi2O7", "space_group": "Imma", "property": "point defect", "of": {"defect": "interstitial H"}, "method": {"name": "DD-RSH-CAM supercell at one k-point, with the atoms held where r²SCAN left them after a search in PBEsol, and corrected for its size", "program": "VASP 6.6.1, with our DFT code for the band gap and the permittivities, and pydefect 0.10.1 for the correction", "known_error": "Hydrogen's levels were 0.13 eV from measured ones on average in eight semiconductors."}, "notes": ["Charges from +1 to −1 were calculated, in a supercell of 88 atoms whose images lie 11.1 Å apart. There, at one mean-value k-point, away from Γ, VASP relaxed ten defect structures with PBEsol, and then, with r²SCAN, the best at each charge that the defect held. A relaxation stops, often at its first step in the second functional, once it is predicted to gain under 4 meV more in the first or 8 meV in the second, and that gain is counted. One that runs out of steps may have up to 50 meV left. The size correction (after Kumagai and Oba) uses a static permittivity of 15 to 24 by axis.", "VASP then ran DD-RSH-CAM on two of the defect's structures and on the perfect cell, with the atoms held. Those are the states that were stable in r²SCAN or might become so, and the hybrid hasn't tested any other charge. The valence-band top is the perfect cell's highest level, moved by r²SCAN's step from its k-point to the true top, and the gap of 2.6 eV is DD-RSH-CAM's by our DFT code. These values leave out spin–orbit coupling, which widens the ground state's gap by 0.04 eV. DD-RSH-CAM's share of exact exchange falls from 100% at short range to 20% at long range, which is the inverse of the crystal's electronic permittivity, and is half way between at 0.4 Å.", "Only its likeliest places were calculated, so a lower one may have been missed. Only the nearest neighbours are listed, so longer bonds may be left out."], "caution": "Some of these results are doubtful; see the notes after them.", "values": {"host_band_gap_eV": 2.65, "stable_charges": [1, 0], "transition_levels": [{"charges": "+1/0", "above_valence_band_eV": 2.64, "below_conduction_band_eV": 0.01, "kind": "shallow donor"}]}, "structure": {"cell": {"a": 7.814, "b": 10.811, "c": 7.892}, "sites": [["Sr", "4a", 0, 0, 0], ["Sr", "4c", 0.25, 0.25, 0.25], ["Bi", "4b", 0, 0, 0.5], ["Bi", "4d", 0.25, 0.25, 0.75], ["O", "4e", 0, 0.25, 0.8526], ["O", "8h", 0, 0.0949, 0.2747], ["O", "16j", 0.2115, 0.1185, 0.5599]], "relaxed_in": "r²SCAN", "starting_structure": "a guess, made by putting other elements into another crystal's structure, and relaxing or resizing it with learned potentials"}, "ground_state": {"method": "r²SCAN", "program": "our DFT code", "energy_above_hull_meV_per_atom": 0, "magnetic_order": "none"}, "notes_on_the_results": {"notes": ["As the Fermi level rises through the gap, the defect's charge goes from +1 to 0. (+1/0) is shallow: no deeper state of its electron was found, and a hydrogen-like model with a calculated band mass of 0.3 free-electron masses binds it by roughly 0.013 eV. No negative state was found to be stable in the gap.", "Counting from the valence-band top, the study from r²SCAN's energies, in HSE06's gap of 1.7 eV, has (+1/0) shallow, about 0.013 eV from the conduction-band bottom by a hydrogen-like model.", "At a charge of +1, it has 1 O at 0.99 Å.", "In DD-RSH-CAM some of the charge is in a band at a charge of 0, so that state is left out.", "These further numbers aren't settled. A state at a charge of 0 isn't counted, since some of the charge is in a band. If it is counted, then by DD-RSH-CAM's own states, at +1 and 0, (+1/0) lies 0.18 eV inside the conduction band. The energy of so spread an electron depends on the cell. At its one k-point, the perfect crystal's lowest empty level lies 0.49 eV above the conduction-band bottom, and the electron gains up to 0.33 eV by exchange with itself.", "A shallow level's depth isn't the hybrid's own, since the model takes its mass and permittivity from the study in r²SCAN. In our tests on nine oxides of Zn, Cd or main-group metals, DD-RSH-CAM's gap was always wider than the measured one, by 0.7 eV on average. So this gap may be too wide, and levels may lie nearer one edge or both than is given.", "The remaining notes are on the crystal's structure and ground state.", "At its size, the gap in r²SCAN is typically 20 to 40% too narrow, by our tests, and can be under half the real one."]}, "run_times": {"this_property": ["Our DFT code, r²SCAN DFPT permittivity and Born charges with their ground state (22 atoms, 4×4×4 k-mesh, further k-points of its own for the field's response): 75 s on 16 vCPUs (AMD EPYC).", "Our DFT code, RPA@r²SCAN dielectric matrix at one q-point with its ground state (22 atoms, 1 k-point, 1,391 empty bands, 150 eV screening cutoff): 28 s on 16 vCPUs (AMD EPYC).", "Our DFT code, DD-RSH-CAM single point (22 atoms, 48 k-points): 27 min on 16 vCPUs (AMD EPYC).", "Our DFT code, DD-RSH-CAM's screened stand-in single point with band energies (22 atoms, 48 k-points, bands at 3 k-points): 37 min on 16 vCPUs (AMD EPYC).", "Our DFT code, r²SCAN single point (22 atoms, 3×3×3 k-mesh): 12 s on 4 vCPUs (AMD EPYC).", "Our DFT code, HSE06 single point with band energies (22 atoms, 48 k-points, bands at 3 k-points): 16 min on 16 vCPUs (AMD EPYC).", "Our DFT code, r²SCAN single point with band energies (22 atoms, 4×4×4 k-mesh, bands at 4 k-points): 23 s on 4 vCPUs (AMD EPYC).", "Our DFT code, r²SCAN DFPT Γ-point phonons, permittivity and Born charges with their ground state (22 atoms, 4×4×4 k-mesh, further k-points of its own for the field's response): 2.1 min on 16 vCPUs (AMD EPYC).", "pydefect, finite-size charge corrections, 11 runs: 2 to 4 s each on 4 vCPUs (AMD EPYC), summing to 33 s.", "Its runs, timed or not, include those on the perfect crystal, and the semilocal search for the defect's structures."]}}